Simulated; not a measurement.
{"step": "the O vacancy + H₂ → 2 H on its cations", "site": "a vacancy of O", "place": "5.2 Å into the amorphous Al₂O₃ from interface 1, bixbyite In₂O₃(001) under amorphous Al₂O₃", "stack": "amorphous Al₂O₃ on bixbyite In₂O₃(001)", "series": ["the reactions of one O vacancy (at O181, a vacancy of O) in a stack of amorphous Al₂O₃ on bixbyite In₂O₃(001), by the reagent", "the step the O vacancy + H₂ → 2 H on its cations, at the O vacancy of amorphous Al₂O₃ in a stack of amorphous Al₂O₃ on bixbyite In₂O₃(001), by its depth at interface 1, bixbyite In₂O₃(001) under amorphous Al₂O₃"], "model": "The clean cell has 230 atoms and is 10.2 × 10.2 Å in the plane. It repeats 15 Å of bixbyite In₂O₃ and 12 Å of amorphous Al₂O₃, with no vacuum. The periodic stack has 15 Å of bixbyite In₂O₃(001), at its own lattice, and 12 Å of amorphous Al₂O₃, with two abrupt interfaces and no hydrogen. The glass was melted and quenched between the crystal's faces, with springs to keep the crystal whole, on the learned potential NEP89, and then annealed on the learned potential PET-MAD, while a restraint kept the layers from polarising along the normal. This one was chosen from 8 that r²SCAN relaxed, by their energies, gaps, built-in fields and odd coordinations. r²SCAN aged it by keeping whichever of 140 local disturbances lowered it, and relaxed its atoms and its period. It is one model of many possible local structures. The disorder of so small a cell leaves a built-in field of about 0.5 V/nm in the film, in HSE06, which shifts its levels with depth.", "method": "Plane-wave PAW DFT in our DFT code, with waves that fade out about a cutoff of 510 eV and end at 561, the one k-point (¼, ¼, ¼) and 0.01 eV of Gaussian smearing. A model of springs sketched routes for this step, with its possible partners and the sides from which they meet. A learned potential followed those, and proposed 4 routes. The meta-GGA r²SCAN took a single point at each one's top, and relaxed the ends of the lowest 3, with all atoms free in a fixed lattice. It ran a climbing-image nudged elastic band of five inner images on 1 of them. The screened hybrid HSE06 then relaxed that route's ends and band again. The values in the double range-separated hybrid HISS are single points on HSE06's structures. The values in r²SCAN+rVV10 and the GGA RPBE are single points on r²SCAN's structures. The periodic images of each stage's fitted dipole are removed by this study's own model of layered dielectrics. Every functional's start, top and end were solved with a search for lower electronic states. This is one step at one site of one model, and another mechanism can be lower. The energies have no vibrations, tunnelling or temperature.", "known_errors": "Against 10 measured activation energies of H₂'s reaction with dangling bonds and of the H's loss, with zero-point terms, HSE06 was 0.35 eV off on average (16% of their size). That missed our marks, but beat predicting no change between like cases. The others' mean misses were: HISS 0.36 eV (17%), r²SCAN 0.39 eV (18%). At the Si and Ge of a channel, its barriers counted from H₂ in the gas were on average 0.33 eV too low (21%), and its energies to free an H atom 0.48 eV too high (18%). Some of the measured barriers count from H₂ dissolved in the oxide, which could move that first error by 0.1 eV (6%) either way. Those are all in Si, SiGe, SiC or SiO₂, and no other material's, passivant's or step's energy was checked. In 162 cases drawn at random, a wider search from another seed found a top over 0.1 eV lower in r²SCAN for 11, by up to 1.05 eV (65% of its barrier). In 124 cases, VASP's r²SCAN barrier on the same structures differed by 0.01 eV on average (0.9%). A site alone was relaxed once from the clean stack's structure, with no search for lower forms. ", "notes": ["The two paths differ in whether Al136–Al158 and Al133–O230 change, so some of the functionals' spread may come from that."], "conventions": "The reaction energy is the end's less the start's. Each is this route's own local minimum, with the reactants or the products side by side, and their lowest form can lie well under it. Atoms keep their numbers in the clean stack, but for added ones and the site's own H, which follow those, and z runs across the layers. Each near atom is given in one periodic image, so a bond may cross the cell's edge. An IAO charge is an atom's charge in our DFT code's intrinsic atomic orbitals.", "bonds_in_HSE06": {"broken": ["H231–H232"], "formed": ["Al133–O230", "Al136–H232", "Al158–H231", "Al158–H232", "Al163–H231"]}, "barrier_eV": {"HSE06": 0.8, "HISS": 0.78, "r²SCAN": 0.8, "r²SCAN+rVV10": 0.81, "RPBE": 0.99}, "reverse_barrier_eV": {"HSE06": 2.25, "HISS": 2.44, "r²SCAN": 2.32, "r²SCAN+rVV10": 2.3, "RPBE": 2.16}, "reaction_energy_eV": {"HSE06": -1.45, "HISS": -1.66, "r²SCAN": -1.52, "r²SCAN+rVV10": -1.49, "RPBE": -1.17}, "eV over the neutral site alone and H₂ in the gas": {"start": {"HSE06": 0.72, "HISS": 0.64, "r²SCAN": 0.66, "r²SCAN+rVV10": 0.55, "RPBE": 1.11}, "top": {"HSE06": 1.53, "HISS": 1.43, "r²SCAN": 1.46, "r²SCAN+rVV10": 1.36, "RPBE": 2.1}, "end": {"HSE06": -0.73, "HISS": -1.02, "r²SCAN": -0.86, "r²SCAN+rVV10": -0.94, "RPBE": -0.05}}, "agreement_of_the_functionals": {"spread_of_the_barrier": "0.21 eV, or 26% of HSE06's barrier", "all_give_the_reaction_energy_one_sign": true}, "paths": {"HSE06": {"distance_along_it_angstrom": [0.0, 0.84, 1.63, 2.47, 3.4, 4.05, 4.95], "uncorrected_energy_eV": [0.0, 0.13, 0.48, 0.8, -0.91, -1.4, -1.45], "lengths_angstrom": {"Al133–O230": [2.61, 2.88, 2.89, 2.87, 2.86, 2.73, 2.19], "Al136–H232": [4.2, 3.68, 3.09, 2.47, 1.77, 1.68, 1.65], "Al158–H231": [2.93, 3.0, 2.76, 2.49, 2.47, 2.28, 1.94], "Al158–H232": [2.36, 2.25, 2.12, 1.95, 1.79, 1.76, 1.75], "Al163–H231": [2.35, 2.12, 1.93, 1.74, 1.65, 1.65, 1.63], "H231–H232": [0.75, 0.75, 0.77, 0.91, 1.8, 2.13, 2.08]}}, "r²SCAN": {"distance_along_it_angstrom": [0.0, 0.79, 1.5, 2.34, 3.12, 3.8, 4.6], "uncorrected_energy_eV": [0.0, 0.13, 0.45, 0.8, -0.57, -1.44, -1.52], "lengths_angstrom": {"Al136–Al158": [2.69, 2.67, 2.66, 2.7, 2.84, 2.97, 2.99], "Al136–H232": [4.2, 3.67, 3.15, 2.52, 1.89, 1.67, 1.65], "Al158–H231": [2.91, 2.96, 2.73, 2.46, 2.45, 2.26, 1.89], "Al158–H232": [2.35, 2.21, 2.08, 1.91, 1.77, 1.76, 1.75], "Al163–H231": [2.35, 2.15, 1.96, 1.76, 1.66, 1.65, 1.64], "H231–H232": [0.75, 0.75, 0.77, 0.92, 1.66, 2.12, 2.08]}}}, "hydrogen's_vibrations_in_r²SCAN": {"moving_atoms_with_all_others_held": ["H231", "H232"], "harmonic_modes_per_cm": {"start": [418, 447, 647, 718, 753, 4291], "top": ["625i", 671, 1131, 1300, 1803, 2015], "end": [735, 899, 952, 1198, 1808, 1866], "H₂ in the gas": [4437]}, "zero_point_energy_to_add_eV": {"barrier": {"H": -0.022, "D": -0.016}, "top_over_H₂_in_the_gas": {"H": 0.15, "D": 0.11}, "reverse_barrier": {"H": -0.033, "D": -0.024}, "reaction_energy": {"H": 0.011, "D": 0.008}}}, "rates": {"about": "Estimates as (kT/h) exp(−barrier/kT), with any zero-point term above, and with no entropy or tunnelling. They are for atoms that already lie as at that end, so the supply of a reactant isn't in them. A barrier under 0.15 eV has none, nor has a path with no top between its ends, or an end that is held or that lies over a dip. The isotope ratio is from the harmonic partition functions of the modes above. An error of 0.1 eV is a factor of 18 at 125 °C, and of 6 at 400 °C.", "forward at 125 °C": {"log10_per_second": {"HSE06": 3.1, "HISS": 3.3, "r²SCAN": 3.1, "r²SCAN+rVV10": 2.9, "RPBE": 0.7}, "spread_in_decades": 2.6, "rate_over_that_with_D_for_every_moving_H": 1.9}, "forward at 400 °C": {"log10_per_second": {"HSE06": 7.3, "HISS": 7.5, "r²SCAN": 7.3, "r²SCAN+rVV10": 7.2, "RPBE": 5.9}, "spread_in_decades": 1.6, "rate_over_that_with_D_for_every_moving_H": 1.9}, "reverse at 125 °C": {"log10_per_second": {"HSE06": -15.1, "HISS": -17.5, "r²SCAN": -16.0, "r²SCAN+rVV10": -15.8, "RPBE": -14.0}, "spread_in_decades": 3.5, "rate_over_that_with_D_for_every_moving_H": 1.4}, "reverse at 400 °C": {"log10_per_second": {"HSE06": -3.5, "HISS": -4.9, "r²SCAN": -4.0, "r²SCAN+rVV10": -3.8, "RPBE": -2.8}, "spread_in_decades": 2.1, "rate_over_that_with_D_for_every_moving_H": 1.4}}, "electrons_in_HSE06": {"gap of bixbyite In₂O₃, eV": 2.6, "start": {"iao_charges": {"H231": 0.06, "H232": 0.02, "Al136": 1.02, "Al158": 1.01, "Al163": 1.13}, "localised orbitals over the valence edge of bixbyite In₂O₃": [{"eV": 1.48, "spin": "both", "filling": 1.0, "largest_shares": {"Al136": 0.24, "Al158": 0.21, "Al163": 0.14, "O183": 0.05}}]}, "top": {"iao_charges": {"H231": -0.09, "H232": 0.03, "Al136": 0.96, "Al158": 1.07, "Al163": 1.27}, "localised orbitals over the valence edge of bixbyite In₂O₃": [{"eV": 2.01, "spin": "both", "filling": 1.0, "largest_shares": {"Al136": 0.22, "H232": 0.19, "H231": 0.15, "Al158": 0.14}}]}, "end": {"iao_charges": {"H231": -0.27, "H232": -0.27, "Al136": 1.27, "Al158": 1.24, "Al163": 1.22}, "localised orbitals over the valence edge of bixbyite In₂O₃": [{"eV": 0.19, "spin": "both", "filling": 1.0, "largest_shares": {"H231": 0.18, "O187": 0.13, "O212": 0.08, "O109": 0.06}}]}}, "ends_in_HSE06": {"start": [{"atom": "H231", "bonds_angstrom": {"H232": 0.749}}, {"atom": "H232", "bonds_angstrom": {"H231": 0.749}}, {"atom": "Al136", "bonds_angstrom": {"O120": 1.804, "O184": 1.827, "O197": 1.844, "Al158": 2.689}, "bond_angles_degrees": [83.6, 99.3, 104.2, 108.7, 110.1, 145.7]}, {"atom": "Al158", "bonds_angstrom": {"O196": 1.76, "O178": 1.834, "O183": 1.875, "Al136": 2.689}, "bond_angles_degrees": [72.2, 95.4, 103.6, 111.2, 119.9, 142.2]}, {"atom": "Al163", "bonds_angstrom": {"O182": 1.749, "O200": 1.795, "O229": 1.81, "O215": 2.201}, "bond_angles_degrees": [78.6, 80.2, 95.5, 105.1, 115.3, 164.5]}], "end": [{"atom": "H231", "bonds_angstrom": {"Al163": 1.635, "Al158": 1.938}, "bond_angles_degrees": [124.1]}, {"atom": "H232", "bonds_angstrom": {"Al136": 1.652, "Al158": 1.749}, "bond_angles_degrees": [122.5]}, {"atom": "Al136", "bonds_angstrom": {"H232": 1.652, "O120": 1.75, "O197": 1.791, "O184": 1.799}, "bond_angles_degrees": [94.7, 103.8, 106.4, 111.7, 116.6, 120.1]}, {"atom": "Al158", "bonds_angstrom": {"O196": 1.736, "H232": 1.749, "O183": 1.831, "O178": 1.856, "H231": 1.938}}, {"atom": "Al163", "bonds_angstrom": {"H231": 1.635, "O182": 1.712, "O229": 1.791, "O200": 1.815}, "bond_angles_degrees": [91.0, 103.4, 105.3, 105.9, 111.4, 135.6]}]}, "near_atoms_in_HSE06_angstrom": {"start": {"H232": [-0.34, 1.73, 0.39], "H231": [-1.08, 1.6, 0.45], "Al163": [-0.58, -0.52, 1.34], "Al158": [1.42, 0.65, -0.75], "O183": [-0.02, 1.04, -1.88], "Al136": [1.1, -2.02, -0.84], "O229": [0.5, 0.56, 2.32], "O215": [-2.03, -1.31, -0.11], "Al153": [-1.8, 0.68, -1.75], "O200": [-0.6, -2.24, 1.84], "O196": [2.16, 1.93, 0.21], "O182": [-2.08, 0.15, 1.95], "O170": [-2.92, 1.11, -0.46], "O120": [1.02, -1.75, -2.62], "O184": [-0.04, -3.41, -0.55], "O178": [2.83, -0.05, -1.69], "Al141": [-3.35, -0.22, 0.75], "Al125": [-1.54, -3.12, 0.5], "O222": [3.45, -0.35, 1.36], "O213": [0.27, 3.36, 1.87], "O197": [2.81, -2.54, -0.36], "Al132": [0.18, 2.15, 3.24], "Al160": [0.45, 1.94, -3.43], "O191": [-2.51, 2.9, 1.56], "Al145": [0.37, -2.7, 3.25], "Al147": [2.3, -0.72, -3.42], "Al135": [-1.23, 4.0, 1.11], "O225": [-0.93, 4.17, -0.71], "O119": [2.01, 1.06, -3.74], "Al148": [-3.88, 2.53, 0.45], "Al164": [0.07, -4.82, -1.8], "Al133": [3.9, 3.53, -0.81], "Al129": [2.93, -4.24, -0.8], "O230": [-3.65, 3.78, -0.81], "O199": [1.82, -4.48, -2.14]}, "top, those over 0.1 Å from the start": {"H232": [0.0, 0.0, 0.0], "H231": [-0.63, 0.61, 0.24], "Al163": [-0.73, -0.52, 1.56], "Al158": [1.59, 0.69, -0.89], "O215": [-2.07, -1.37, -0.03], "O196": [2.28, 2.01, 0.08], "O182": [-2.22, 0.07, 2.08], "O178": [2.96, -0.04, -1.79], "Al133": [3.76, 3.43, -0.78], "O230": [-3.55, 3.8, -0.75]}, "end, those over 0.1 Å from the start": {"H232": [0.98, -0.95, -0.16], "H231": [-0.33, 0.61, 0.19], "Al163": [-0.65, -0.37, 1.46], "Al136": [1.23, -2.32, -1.06], "O229": [0.49, 0.54, 2.49], "Al153": [-1.76, 0.64, -1.66], "O200": [-0.55, -2.15, 1.77], "O196": [2.12, 1.78, 0.3], "O182": [-2.19, 0.11, 2.05], "O197": [2.87, -2.63, -0.41], "Al164": [0.04, -4.91, -1.84], "Al133": [4.17, 3.56, -0.86], "Al129": [2.97, -4.34, -0.78], "O230": [-3.8, 3.68, -0.92]}}, "run_times": ["r²SCAN relaxation in our DFT code (230 atoms): 73 s on 16 vCPUs (AMD EPYC).", "r²SCAN single point with a search for lower states in our DFT code, 5 runs (229 to 231 atoms): 100 to 190 s each on 16 vCPUs (AMD EPYC, Intel Xeon).", "sketches of the reaction's routes from a model of springs: 4 s on 2 vCPUs (AMD EPYC).", "searches for saddles and their ends with a learned potential, and not DFT (231 atoms): 61 s on one shared H100.", "r²SCAN single point in our DFT code, 4 runs (231 atoms): 33 to 86 s each on 16 vCPUs (AMD EPYC, Intel Xeon).", "r²SCAN relaxation of a reaction's end in our DFT code, 9 runs (229 to 231 atoms): 62 to 333 s each on 16 vCPUs (AMD EPYC, Intel Xeon).", "r²SCAN elastic band in our DFT code (231 atoms): 1,542 s on 16 vCPUs (Intel Xeon).", "HSE06 relaxation in our DFT code (230 atoms): 186 s on 16 vCPUs (AMD EPYC).", "HSE06 single point with a search for lower states in our DFT code (230 atoms): 371 s on 32 vCPUs (AMD EPYC).", "HSE06 relaxation of a reaction's end in our DFT code, 3 runs (229 to 231 atoms): 11 to 26 s each on one H200.", "HSE06 elastic band in our DFT code (231 atoms): 93 s on one H200.", "HSE06 single point with a search for lower states in our DFT code, 4 runs (229 to 231 atoms): 27 to 30 s each on one H200.", "HISS single point with a search for lower states in our DFT code, 4 runs (229 to 231 atoms): 40 to 63 s each on one H200.", "HISS single point with a search for lower states in our DFT code (230 atoms): 462 s on 32 vCPUs (AMD EPYC).", "RPBE single point with a search for lower states in our DFT code, 5 runs (229 to 231 atoms): 64 to 121 s each on 16 vCPUs (AMD EPYC, Intel Xeon).", "r²SCAN+rVV10 single point with a search for lower states in our DFT code, 5 runs (229 to 231 atoms): 98 to 219 s each on 16 vCPUs (AMD EPYC, Intel Xeon).", "r²SCAN displacements of hydrogen in our DFT code, 3 runs (231 atoms): 226 to 598 s each on 16 vCPUs (AMD EPYC, Intel Xeon)."]}